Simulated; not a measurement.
{"formula": "La2Si2O7", "space_group": "P1", "property": "refractive index and optical absorption", "method": {"name": "r²SCAN by independent particles, moved to HSE06's gap, without excitons, local fields, phonons or spin–orbit coupling", "program": "dft", "known_error": "In our tests on 54 crystals with direct gaps over 1.2 eV, it missed the refractive index measured below the gap by 3% on average, while Abbe numbers were about a quarter too high, and absorption near the edge was often only half the measured."}, "notes": ["r²SCAN misplaces the f levels of La, so the transitions from or to them are unreliable.", "The onsets share the error of HSE06's gap. In our tests on 19 crystals other than halides to which it gave over 6 eV, HSE06 missed the measured gap, mostly an edge of absorption, by 0.65 eV on average, and was usually too narrow.", "Coordinates of k are in the reciprocal axes of the conventional cell.", "The remaining notes are on the crystal's structure and ground state.", "The gap in r²SCAN is typically 20 to 30% too narrow, by our tests."], "caution": "The crystal's structure or ground state is in some doubt; see the notes after the results.", "values": {"refractive_index_at_long_wavelengths": 1.8, "electronic_permittivity": 3.24, "refractive_index_at_589_nm": 1.82, "refractive_index_at_589_nm_by_polarisation": {"at 19° from b": 1.81, "at 33° from c": 1.81, "at 28° from a": 1.84}, "birefringence_at_long_wavelengths": 0.029, "birefringence_at_589_nm": 0.03, "abbe_number": 57, "onset_of_direct_absorption_at_1_per_μm_eV": 6.36, "onset_above_band_gap_eV": 0.2, "onset_of_direct_absorption_at_10_per_μm_eV": 6.85, "direct_absorption_at_589_nm_per_μm": 0, "efficiency_of_an_ideal_solar_cell_0.5_μm_thick_by_direct_absorption_percent": 0.0}, "measured": ["Measured on La2Si2O7 (phase not stated): refractive index 1.762 (at 589 nm, greatest principal value)."], "structure": {"cell": {"a": 6.768, "b": 6.952, "c": 6.988, "alpha": 63.68, "beta": 88.03, "gamma": 88.82}, "sites": [["La", "1a", 0, 0, 0], ["La", "1a", 0.0624, 0.5271, 0.481], ["La", "1a", 0.3081, 0.003, 0.4921], ["La", "1a", 0.5745, 0.4412, 0.8538], ["Si", "1a", 0.1111, 0.4818, 0.9661], ["Si", "1a", 0.4614, 0.8725, 0.0539], ["Si", "1a", 0.5766, 0.4371, 0.3561], ["Si", "1a", 0.8082, 0.0183, 0.497], ["O", "1a", 0.0267, 0.6077, 0.0987], ["O", "1a", 0.2397, 0.6227, 0.7421], ["O", "1a", 0.2565, 0.2794, 0.0967], ["O", "1a", 0.3138, 0.9631, 0.857], ["O", "1a", 0.3205, 0.8202, 0.2652], ["O", "1a", 0.3667, 0.3552, 0.4779], ["O", "1a", 0.5556, 0.6257, 0.107], ["O", "1a", 0.6385, 0.0407, 0.01], ["O", "1a", 0.6437, 0.8488, 0.6441], ["O", "1a", 0.6755, 0.2317, 0.3233], ["O", "1a", 0.7085, 0.5079, 0.4982], ["O", "1a", 0.9316, 0.3906, 0.874], ["O", "1a", 0.9541, 0.9165, 0.3747], ["O", "1a", 0.9636, 0.1155, 0.6073]], "relaxed_in": "r²SCAN", "starting_structure": "a guess, made by putting other elements into another crystal's structure, and relaxing or resizing it with learned potentials"}, "ground_state": {"method": "r²SCAN", "program": "dft", "energy_above_hull_meV_per_atom": 18, "magnetic_order": "none"}, "notes_on_the_results": {"notes": ["Every transition is moved up by 1.18 eV, which makes the least direct gap 6.18 eV, as in HSE06. The band gap in HSE06 is 6.16 eV, and without phonons nothing is absorbed between the two.", "The transition across r²SCAN's least direct gap, at the zone-boundary point k = (0.5, 0, 0), is weak: its Kane energy 2|p|²/m is 0.03 eV, as a mean over polarisations. The first transition at that point whose mean Kane energy is 1 eV or more lies 2.40 eV higher.", "Some polarisation reaches 1 per μm at 6.27 eV, and at 6.43 eV all of them do, a spread of 0.16 eV. The first polarisation lies at 22° from a and the last at 13° from c, 88° apart.", "Up to 13 eV, the mean ε₂, smoothed, has a peak of 4.5 at 10.5 eV.", "The remaining notes are on the crystal's structure and ground state.", "The crystal lies 18 meV per atom above another structure of this formula, in space group P4_1."]}, "run_times": {"this_property": ["HSE06 single point with band energies (22 atoms, 3×3×3 k-mesh, bands at 7 k-points): 34 s on 16 vCPUs (AMD EPYC).", "r²SCAN single point with independent-particle optics, 2 runs (22 atoms, 4×4×4 k-mesh): 26 s (1 k-point for the optics, 89 empty bands) and 5.5 min (113 empty bands) on 16 vCPUs (AMD EPYC).", "Together these used 1.7 vCPU-hours."]}}